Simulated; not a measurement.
{"formula": "CH3LiO3", "space_group": "Pna2_1", "property": "large polarons", "method": {"name": "r²SCAN+rVV10, by Fröhlich's model and Feynman's solution of it, from the band masses, the Born charges and the vibrations at Γ, with the response to a field in r²SCAN", "program": "dft", "known_error": "In our tests on six simple semiconductors and halides, the electrons' coupling lay within 20% of the value that follows from measurements in five (listed by Devreese, arXiv:cond-mat/0004497) and was half of it in CuCl (whose measured phonon we took from memory), and holes, edges of d or f bands and compounds of Pb, Bi or Po weren't tested."}, "notes": ["Masses are in electron masses, at the polar phonons' energy from each band edge, and α is the Fröhlich coupling. The model leaves out short-range forces, which can trap a carrier whatever its α.", "Here k is in the reciprocal vectors of the cell that is given.", "The remaining notes are on the crystal's structure and ground state.", "The gap in r²SCAN+rVV10 is typically 20 to 30% too narrow, by our tests."], "caution": "Some of these results are doubtful; see the notes after them.", "structure": {"cell": {"a": 9.917, "b": 6.206, "c": 4.759}, "sites": [["Li", "4a", 0.0515, 0.114, 0], ["H", "4a", 0.0196, 0.5197, 0.3843], ["H", "4a", 0.1275, 0.6038, 0.6046], ["H", "4a", 0.2087, 0.6482, 0.1068], ["C", "4a", 0.2008, 0.1083, 0.4821], ["O", "4a", 0.0301, 0.6055, 0.5561], ["O", "4a", 0.0917, 0.0815, 0.6115], ["O", "4a", 0.2142, 0.0943, 0.2199]], "relaxed_in": "r²SCAN+rVV10", "starting_structure": "a calculated one from the Materials Project"}, "values": {"electron_frohlich_coupling": 5.09, "electron_polaron_binding_meV": 440, "electron_polaron_mass_m_e": 16, "hole_frohlich_coupling": 9.15, "hole_polaron_binding_meV": null, "hole_polaron_mass_m_e": null, "mean_longitudinal_polar_phonon_meV": 80}, "ground_state": {"method": "r²SCAN+rVV10", "program": "dft", "energy_above_hull_meV_per_atom": 68, "magnetic_order": "none"}, "notes_on_the_results": {"notes": ["ε∞ is 2.18 and ε₀ is 3.88, and 1/ε∞ − 1/ε₀, as a mean over directions, is 0.202. The longitudinal polar modes that screen most lie between 32 and 208 meV. One mean stands for them only roughly.", "Electrons, at Γ: the conductivity mass is 3.9, and α uses ⟨√m⟩² = 3.3. Summed over the polar modes, α is 5.09, and with a mean phonon of 80 meV the length √(ħ/2mω) is 3.8 Å. The polaron is bound by 440 meV, and its mass is 16. So heavy a carrier, with so short a length, may really be a small polaron, which this model doesn't describe.", "Holes, at a point near k = (0.44, 0, 0): the conductivity mass is 13, and α uses ⟨√m⟩² = 10, over 2 bands. Summed over the polar modes, α is 9.15, and with a mean phonon of 78 meV the length √(ħ/2mω) is 2.2 Å. The polaron is bound by 917 meV, and its mass is 1100. With the band's anisotropy, the coupling adds to the polaron's mass, to first order, as α = 10.41 would in a round band. The bands' mixing, which is left out, would make the polaron heavier. By direction and band, the masses run from about 4.4 to 34 or more, so one mass stands for them only roughly. The polaron's binding and mass count as no value, since so strongly coupled a carrier may well trap itself and hop, which a large polaron's model doesn't describe. Many carriers would lie further from the edge than the band was followed, so the conductivity mass and the polaron's mass are rough.", "Each band within 0.12 eV of an edge is calculated out to 0.4 Å⁻¹ from it, and interpolated smoothly between the calculated directions. The conductivity mass is from the carriers' mean squared speed in those bands, by Boltzmann's weights. Their kT is set to two fifths of the phonons' energy, so that a parabolic band's current would be carried at that energy.", "For the coupling and the range of masses, a band is taken as a parabola in each direction, which understates α and the polaron's mass where it flattens further out. Where it doesn't reach the phonons' energy, the parabola is fitted where it comes nearest to that, and is rough. In the coupling, a split-off band counts by its Boltzmann factor at 300 K, or is left out if it's over 0.04 eV away and flat in some direction. A polaron's mass is the conductivity mass times the factor that Feynman's whole solution gives for the ellipsoid that best fits its band."]}, "run_times": {"this_property": ["r²SCAN+rVV10 finite-difference Γ-point phonons with their ground state (32 atoms, 36 k-points): 2.5 min on 16 vCPUs (AMD EPYC).", "r²SCAN DFPT permittivity and Born charges with their ground state (32 atoms, 36 k-points, further k-points of its own for the field's response): 11 s on 16 vCPUs (AMD EPYC).", "r²SCAN+rVV10 single point with band energies, 2 runs (32 atoms, 36 k-points): 12 s (bands at 56 k-points) and 16 s (bands at 99 k-points) on 16 vCPUs (AMD EPYC).", "r²SCAN+rVV10 single point with band energies, 2 runs (32 atoms, 36 k-points): 12 s (bands at 1 k-point) and 14 s (bands at 4 k-points) on 4 vCPUs (AMD EPYC).", "Together these used 51 vCPU-minutes."]}}